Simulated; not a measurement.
{"formula": "Ca3Pd4Sb4", "space_group": "Immm", "property": "electric field gradients and quadrupole couplings", "method": {"name": "r²SCAN", "program": "our DFT code", "known_error": "In our tests on 74 crystals, 83 quadrupole couplings of various elements lay typically 10% from the measured ones, and within 25% four times in five, though small ones can be far off."}, "notes": ["The gradients are for atoms at rest. Vzz is the tensor's principal value of largest size. A coupling is the size of eQVzz/h, for the isotope's tabulated quadrupole moment Q (Stone, IAEA, INDC(NDS)-0833, 2021). A site's number counts its element's sites in the structure's order.", "Spin–orbit coupling is left out, which can move the gradients at and beside Sb. In our tests it moved some heavy elements' by next to nothing, and Bi's in Bi₂Se₃ by over half.", "The gradient at Pd is what is left of large parts that cancel. In our repeats of gradients over 0.3 × 10²¹ V/m² that passed our other checks, our DFT code's and VASP's sizes differed by over a quarter at 3 of 36 sites of Pd and 12 of 55 of Pt."], "caution": "Some of these results are doubtful; see the notes after them.", "values": {"sites": {"Ca1": {"Vzz_1e21_V_per_m2": -0.44, "asymmetry": 0.4, "isotope": "43Ca", "quadrupole_coupling_size_MHz": 0.437, "highest_NQR_line_MHz": 0.092}, "Ca2": {"Vzz_1e21_V_per_m2": -0.45, "asymmetry": 0.57, "isotope": "43Ca", "quadrupole_coupling_size_MHz": 0.443, "highest_NQR_line_MHz": 0.092}, "Pd": {"Vzz_1e21_V_per_m2": -3.71, "asymmetry": 0.03, "isotope": "105Pd", "quadrupole_coupling_size_MHz": 59.1, "highest_NQR_line_MHz": 17.7}, "Sb1": {"Vzz_1e21_V_per_m2": 29.9, "asymmetry": 0.65, "Vzz_axis": "along b (towards a neighbouring Sb)", "isotope": "121Sb", "quadrupole_coupling_size_MHz": 392, "highest_NQR_line_MHz": 110}, "Sb2": {"Vzz_1e21_V_per_m2": 3.85, "asymmetry": 0.23, "Vzz_axis": "along b", "isotope": "121Sb", "quadrupole_coupling_size_MHz": 50.6, "highest_NQR_line_MHz": 15.0}}}, "structure": {"cell": {"a": 4.508, "b": 7.35, "c": 14.711}, "sites": [["Ca", "2a", 0, 0, 0], ["Ca", "4j", 0.5, 0, 0.3731], ["Pd", "8l", 0, 0.3019, 0.322], ["Sb", "4h", 0, 0.1991, 0.5], ["Sb", "4i", 0, 0, 0.2184]], "relaxed_in": "r²SCAN", "starting_structure": "a guess, made by putting other elements into another crystal's structure, and relaxing or resizing it with learned potentials"}, "ground_state": {"method": "r²SCAN", "program": "our DFT code", "energy_above_hull_meV_per_atom": 2, "magnetic_order": "none"}, "notes_on_the_results": {"notes": ["By Löwdin's projections, Sb1's p orbital along the axis of Vzz holds 1.04 electrons, and the two across it 1.38 each on average; Sb2's p orbital along the axis of Vzz holds 1.19 electrons, and the two across it 1.23 each on average. These counts move charge from anions to cations, so they compare only between sites with like neighbours, and to about 0.03 electron. In our tests such counts followed large changes of a gradient, but not always those of about 10%.", "At Ca1, Ca2 and Pd, a coarser mesh of k-points may change the gradient by up to a quarter, or by 0.04 × 10²¹ V/m² where it is small."]}, "run_times": {"this_property": ["Our DFT code, r²SCAN single point with electric field gradients, 2 runs (11 atoms): 5 s (432 k-points) and 20 s (960 k-points) on 16 vCPUs (AMD EPYC).", "Our DFT code, r²SCAN single point (11 atoms, 432 k-points): 16 s on 16 vCPUs (AMD EPYC).", "Together these used 11 vCPU-minutes."]}}